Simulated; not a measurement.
{"step": "CH3C(C)CHC(CH3)CO* → CH3C(C)CHCCH3* + CO*", "face": "Ru(0001)", "about": "Part of a network of reactions for the thermal atomic layer deposition of Ru on itself. The slab was cut from the crystal at rev-vdW-DF2's lattice (a = 2.711, c = 4.276 Å), and is 6.4 Å thick, with its lowest 50% of atoms held. In rev-vdW-DF2's tests of this slab with Cl, CO and an adatom, a finer k-mesh than the energies' moved an energy of adsorption by up to 0.01 eV (0.5%), a wider cell (where the site was the same) by 0.01 eV (0.6%), and more held layers by 0.07 eV (3.3%), where the percentages are of those energies' mean size.", "method": "Plane-wave PAW DFT in our DFT code. rev-vdW-DF2 made the structures and vibrations, from starts that learned potentials proposed, and r²SCAN+rVV10, optB88-vdW and RPBE are single points on those structures. optB88-vdW is close kin to rev-vdW-DF2, so their agreement shows little, and RPBE has no dispersion, so it binds large fragments too weakly. A star marks what is adsorbed. Each fragment is alone in its cell on a clean face, where a film that grows is crowded and rough. Energies are electronic, with no zero-point energy unless they say so. The slab is Ru64, with its lowest 32 atoms held, in a cell of 1.02 nm² by 25 Å, with a dipole correction. Its k-mesh is 2×2 shifted for structures and 3×3 shifted for energies, which are extrapolated from a Gaussian smearing of 0.2 eV. Each energy had a search for lower electronic states. rev-vdW-DF2's also tested for a magnet, and the other methods have spin only where it found one. Wavenumbers are with the slab held still, so by the reduced mass the stretch of a bond to one of its atoms is too low, by up to about half where that atom is much the lighter. Reactants and products are each at their lowest found, and apart, from runs that aren't among those timed here. Atoms count as bonded within 1.22 times the sum of their covalent radii plus 0.1 Å, and hollows of different stacking aren't told apart.", "search": "The learned potential PET-MAD began 18 scans and 40 guesses with the bonds half made, and refined the lowest, which it also tried at 24 other places. Another learned potential climbed from 32 copies of the lowest tops. DFT tried 2 of the lowest paths, and a lower one may exist. Moves between sites and conformers are taken to be faster than the step. One calculator jumped between all these structures, which is the likely cause of any warning on its trajectory's energy.", "known_errors": ["Against 15 barriers of small molecules on Ru, Rh, Ir and NiAl, derived from measurements (three are those of functionals that match molecular beams, one of them RPBE), the mean absolute error was 0.41 eV (46% of the mean size) in rev-vdW-DF2, 0.50 (55%) in r²SCAN+rVV10, 0.35 (39%) in optB88-vdW and 0.16 (18%) in RPBE. On average rev-vdW-DF2 put the 7 from the gas 0.56 eV (77%) too low, the 5 splittings on the surface 0.29 eV (31%) too low and the 3 recombinations 0.28 eV (22%) too high. In rev-vdW-DF2, 29 differences between them of over 0.2 eV (0.87 on average) were 58% off, and 86% had the right sign. So rev-vdW-DF2 missed our pass mark (0.2 eV and 25%, with differences under 50% off and 85% right in sign). RPBE met it. Trends between faces are barely tested. No measured case had a halogen, a precursor or a large ligand, or was on Mo or a silicide.", "A random 162 steps were searched again on PET-MAD alone, about three times as hard and from another seed. In rev-vdW-DF2 its top was over 0.1 eV lower (about 14% of a typical barrier) in 24, and that much higher in 11. Only 10 of the lower ones were converged saddles that lead to the products, and those were at most 0.5 eV lower.", "As a test of the program alone, VASP made r²SCAN+rVV10 single points on the same structures for 1099 steps of smaller fragments without spin. Its barriers differed from our DFT code's by a mean 0.004 eV (0.6% of their mean size), and by at most 0.03."], "outcome": "The top is a saddle that was converged on DFT's forces, with a negative curvature along its mode. DFT relaxations from its two sides gave the structures before and after it. Those could stop at 0.05 eV/Å, so either may be a shelf and no true minimum.", "top_above_the_reactants_eV": {"rev-vdW-DF2": 1.04, "r²SCAN+rVV10": 1.15, "optB88-vdW": 1.02, "RPBE": 0.9, "range": "0.25 eV, 24% of their mean size (0.13 eV without RPBE)"}, "reaction_energy_eV": {"rev-vdW-DF2": -0.22, "r²SCAN+rVV10": -0.23, "optB88-vdW": -0.22, "RPBE": -0.47, "range": "0.25 eV, 88% of their mean size (0.01 eV without RPBE)", "signs": "agree"}, "rates": {"about": "By transition-state theory, at kT/h over the highest in free energy of the top and the two sides, with no tunnelling, diffusion or count of equivalent paths. Where two fragments meet, a constant is per site, and is to be multiplied by both coverages. The adsorbate's atoms vibrate harmonically on a rigid slab, with imaginary modes and those under 50 cm⁻¹ raised to that, which understates the entropy of what is loosely bound.", "°C": [200, 300, 400], "forward": {"rev-vdW-DF2_zero_point_change_to_the_top_eV": -0.09, "rev-vdW-DF2_prefactor_over_the_top_at_300_°C_per_s": "1.8e+13", "log10_rate_constant_per_s": {"rev-vdW-DF2": [3.0, 4.8, 6.2], "r²SCAN+rVV10": [1.9, 3.9, 5.4], "optB88-vdW": [3.2, 5.0, 6.3], "RPBE": [4.5, 6.1, 7.2], "range": [2.6, 2.2, 1.8], "range_without_RPBE": [1.3, 1.1, 0.9]}}, "backward": {"rev-vdW-DF2_zero_point_change_to_the_top_eV": 0.0, "rev-vdW-DF2_prefactor_over_the_top_at_300_°C_per_s": "1.1e+12", "log10_rate_constant_per_s": {"rev-vdW-DF2": [-1.4, 1.0, 2.6], "r²SCAN+rVV10": [-2.6, -0.1, 1.7], "optB88-vdW": [-1.1, 1.2, 2.8], "RPBE": [-2.6, 0.0, 1.8], "range": [1.5, 1.3, 1.1], "range_without_RPBE": [1.5, 1.3, 1.1]}}}, "in_rev-vdW-DF2": {"apart": {"CH3C(C)CHC(CH3)CO*": "C to 3 Ru (×2); C to 1 Ru (×3); O to 1 Ru", "CH3C(C)CHCCH3*": "C to 3 Ru (×2); C to 1 Ru (×3); H to 1 Ru", "CO*": "C to 1 Ru"}, "along_the_path": {"before": {"eV_against_the_top_on_the_structures_mesh": -0.15, "parting_C9–C14_Å": 1.5, "bonded": "C to 3 Ru; C to 1 Ru (×4)"}, "top": {"eV_against_the_top_on_the_structures_mesh": 0.0, "parting_C9–C14_Å": 1.62, "bonded": "C to 3 Ru; C to 1 Ru (×3); C to 2 Ru"}, "after": {"eV_against_the_top_on_the_structures_mesh": -1.1, "parting_C9–C14_Å": 2.9, "bonded": "C to 3 Ru (×2); C to 1 Ru (×2); C to 2 Ru"}}, "at_the_top": {"bonds_to_the_slab_Å": {"C1–Ru(s)": [2.0, 2.01, 2.08], "C2–Ru(s)": [2.2], "C7–Ru(s)": [2.21], "C9–Ru(s)": [2.29, 2.36], "C14–Ru(s)": [1.92]}, "own_bonds_Å": {"C1–C2": 1.43, "C2–C3": 1.51, "C2–C7": 1.51, "C7–C9": 1.44, "C9–C10": 1.52, "C9–C14": 1.62, "C14–O15": 1.2}, "bader_charge_e": -0.91, "bader_charges_e": {"C1": -0.51, "C2": -0.06, "C3": 0.03, "C7": -0.09, "C9": -0.18, "C10": 0.01, "C14": 0.82, "O15": -1.09}, "work_function_eV": {"clean": 5.3, "with_it": 4.83}, "d_band_centre_of_the_bonded_atoms_when_clean_eV": -1.46, "largest_move_of_a_slab_atom_Å": 0.17, "wavenumbers_cm-1": "133i 75 110 135 157 174 204 242 253 290 294 360 374 442 459 483 506 577 599 623 763 834 916 964 995 998 1035 1145 1176 1271 1313 1344 1352 1363 1417 1430 1434 1716 2707 2921 2927 2974 2992 3010 3040", "structure_Å": "C1 0.00 0.00 1.25; C2 -0.28 1.13 2.08; C3 0.64 1.51 3.22; H4 1.66 1.15 3.01; H5 0.29 1.05 4.15; H6 0.68 2.60 3.38; C7 -1.74 1.51 2.16; H8 -2.39 0.85 2.76; C9 -2.20 2.87 2.02; C10 -3.46 3.30 2.75; H11 -4.14 2.45 2.90; H12 -4.03 4.10 2.21; H13 -3.20 3.75 3.72; C14 -1.12 4.07 2.07; O15 -0.73 4.57 3.09; Ru(s) -1.39 -0.79 0.05; Ru(s) 0.08 1.66 -0.02; Ru(s) 1.47 -0.76 0.10; Ru(s) -2.61 1.65 0.13; Ru(s) -1.28 3.99 0.16"}}, "run_times": ["a search for a fragment's poses with the learned potential PET-MAD (79 atoms): 341 s on 16 vCPUs (AMD EPYC).", "a search for a step's saddles with the learned potential PET-MAD (79 atoms): 777 s on 16 vCPUs (AMD EPYC).", "rev-vdW-DF2 search for a saddle and its ends in our DFT code, with the learned potential PET-MAD choosing the steps (79 atoms): 664 s on 16 vCPUs (AMD EPYC).", "rev-vdW-DF2 relaxation of a slab in our DFT code (64 atoms): 29 s on 16 vCPUs (AMD EPYC).", "rev-vdW-DF2 single point on a slab in our DFT code, with a search for lower electronic states, 3 runs (64 to 79 atoms): 18 to 319 s each on 16 vCPUs (AMD EPYC).", "r²SCAN+rVV10 single point on a slab in our DFT code, with a search for lower electronic states, 2 runs (64 to 79 atoms): 115 to 131 s each on 16 vCPUs (AMD EPYC).", "optB88-vdW single point on a slab in our DFT code, with a search for lower electronic states, 2 runs (64 to 79 atoms): 35 to 44 s each on 16 vCPUs (AMD EPYC).", "RPBE single point on a slab in our DFT code, with a search for lower electronic states, 2 runs (64 to 79 atoms): 31 to 48 s each on 16 vCPUs (AMD EPYC).", "searches for saddles and their ends with a learned potential, and not DFT (79 atoms): 22 s on one shared H100.", "rev-vdW-DF2 force constants of an adsorbate by finite differences in our DFT code, 3 runs (79 atoms): 419 to 478 s each on 16 vCPUs (AMD EPYC)."]}